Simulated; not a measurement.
{"series": "Core levels of the products of the adsorption of HBr on the bare (110) faces of zinc-blende semiconductors", "what_changes": "the compound", "about": "These values are gathered from the members' own records, and the series may have further members that aren't given here. A pair of members is compared in the methods that have both. The methods disagree on it if two put it in opposite orders, each by more than any stated margin, and it's otherwise too close to tell if one is within that margin. Signs are counted likewise. A percentage is null where the mean size is within the margin. Agreement between methods doesn't show that they're right.", "quantities": [{"quantity": "Br 3d5/2 binding energy from the clean face's vacuum level, in eV", "methods_and_checks": ["Plane-wave PAW DFT in VASP 6.6.1, as the difference of total energies with and without a core hole, corrected on a surface for the hole's periodic images. Each functional takes the same structure, which r²SCAN+rVV10 in our DFT code relaxed, mostly from a learned potential's proposal. Each element's binding energies are tied to one measured line, so the functionals' agreement on their size shows little, and it's their changes between members that test them. The runs have a frozen core, and on our test molecules r²SCAN's 2p shifts of Al, Si, P and S were on average 6 to 7% larger than all-electron PySCF's, by up to 0.6 eV, and some metals' were off by as large a share or more. A small shift whose initial- and final-state parts nearly cancel can be off by a larger one. A member with unlike atoms of an element gives the sort that its note names. Unless the quantity names an element, that atom can be of another element from one member to the next, as the one that binds comes first. Outside metals each face has its own zero, its vacuum level, so a change of binding energy between faces includes that of their potentials, and spectra wouldn't show it as it stands. Members can differ in their site and coverage, and their own records have the known errors."], "members": [{"member": "bare GaAs(110)", "note": "3d5/2 of Br, bonded to Ga of the surface; its sort is unchecked against measurements", "r²SCAN": 73.02, "HSE06": 72.98, "PBEsol": 73.09}, {"member": "bare InP(110)", "note": "3d5/2 of Br, bonded to In of the surface; its sort is unchecked against measurements", "r²SCAN": 72.87, "HSE06": 72.82, "PBEsol": 72.93}, {"member": "bare In₀.₅Ga₀.₅As(110)", "note": "3d5/2 of Br, bonded to In of the surface; its sort is unchecked against measurements", "r²SCAN": 72.86, "HSE06": 72.83, "PBEsol": 72.9}, {"member": "bare zinc-blende ZnS(110)", "note": "3d5/2 of Br, bonded to Zn of the surface; its sort is unchecked against measurements", "r²SCAN": 73.63, "HSE06": 73.57, "PBEsol": 73.7}], "agreement": {"margin": 0.1, "all methods": {"on_each_member's_sign": {"agree": 4, "disagree": 0}, "on_each_pair's_order": {"agree": 5, "disagree": 0, "too_close_to_tell": 1}}, "HSE06 against r²SCAN": {"on_each_member's_sign": {"agree": 4, "disagree": 0}, "on_each_pair's_order": {"agree": 5, "disagree": 0, "too_close_to_tell": 1}, "mean_difference": -0.045, "mean_absolute_difference_as_percent_of_the_mean_size": 0.1, "mean_absolute_difference_in_changes_between_members_as_percent_of_their_mean_size": 4.1}, "PBEsol against r²SCAN": {"on_each_member's_sign": {"agree": 4, "disagree": 0}, "on_each_pair's_order": {"agree": 5, "disagree": 0, "too_close_to_tell": 1}, "mean_difference": 0.06, "mean_absolute_difference_as_percent_of_the_mean_size": 0.1, "mean_absolute_difference_in_changes_between_members_as_percent_of_their_mean_size": 4.1}}}, {"quantity": "shift from free HBr's Br bonded to H, in eV", "methods_and_checks": ["Plane-wave PAW DFT in VASP 6.6.1, as the difference of total energies with and without a core hole, corrected on a surface for the hole's periodic images. Each functional takes the same structure, which r²SCAN+rVV10 in our DFT code relaxed, mostly from a learned potential's proposal. Each element's binding energies are tied to one measured line, so the functionals' agreement on their size shows little, and it's their changes between members that test them. The runs have a frozen core, and on our test molecules r²SCAN's 2p shifts of Al, Si, P and S were on average 6 to 7% larger than all-electron PySCF's, by up to 0.6 eV, and some metals' were off by as large a share or more. A small shift whose initial- and final-state parts nearly cancel can be off by a larger one. A member with unlike atoms of an element gives the sort that its note names. Unless the quantity names an element, that atom can be of another element from one member to the next, as the one that binds comes first. Outside metals each face has its own zero, its vacuum level, so a change of binding energy between faces includes that of their potentials, and spectra wouldn't show it as it stands. Members can differ in their site and coverage, and their own records have the known errors."], "members": [{"member": "bare GaAs(110)", "note": "3d5/2 of Br, bonded to Ga of the surface; counted from free HBr's Br bonded to H; its sort is unchecked against measurements", "r²SCAN": -4.34, "HSE06": -4.38, "PBEsol": -4.27}, {"member": "bare InP(110)", "note": "3d5/2 of Br, bonded to In of the surface; counted from free HBr's Br bonded to H; its sort is unchecked against measurements", "r²SCAN": -4.49, "HSE06": -4.54, "PBEsol": -4.43}, {"member": "bare In₀.₅Ga₀.₅As(110)", "note": "3d5/2 of Br, bonded to In of the surface; counted from free HBr's Br bonded to H; its sort is unchecked against measurements", "r²SCAN": -4.5, "HSE06": -4.53, "PBEsol": -4.46}, {"member": "bare zinc-blende ZnS(110)", "note": "3d5/2 of Br, bonded to Zn of the surface; counted from free HBr's Br bonded to H; its sort is unchecked against measurements", "r²SCAN": -3.73, "HSE06": -3.79, "PBEsol": -3.66}], "agreement": {"margin": 0.1, "all methods": {"on_each_member's_sign": {"agree": 4, "disagree": 0}, "on_each_pair's_order": {"agree": 5, "disagree": 0, "too_close_to_tell": 1}}, "HSE06 against r²SCAN": {"on_each_member's_sign": {"agree": 4, "disagree": 0}, "on_each_pair's_order": {"agree": 5, "disagree": 0, "too_close_to_tell": 1}, "mean_difference": -0.045, "mean_absolute_difference_as_percent_of_the_mean_size": 1.1, "mean_absolute_difference_in_changes_between_members_as_percent_of_their_mean_size": 4.1}, "PBEsol against r²SCAN": {"on_each_member's_sign": {"agree": 4, "disagree": 0}, "on_each_pair's_order": {"agree": 5, "disagree": 0, "too_close_to_tell": 1}, "mean_difference": 0.06, "mean_absolute_difference_as_percent_of_the_mean_size": 1.4, "mean_absolute_difference_in_changes_between_members_as_percent_of_their_mean_size": 4.1}}}, {"quantity": "shift from the substrate's own line, of a surface atom that the species has changed, in eV", "methods_and_checks": ["Plane-wave PAW DFT in VASP 6.6.1, as the difference of total energies with and without a core hole, corrected on a surface for the hole's periodic images. Each functional takes the same structure, which r²SCAN+rVV10 in our DFT code relaxed, mostly from a learned potential's proposal. Each element's binding energies are tied to one measured line, so the functionals' agreement on their size shows little, and it's their changes between members that test them. The runs have a frozen core, and on our test molecules r²SCAN's 2p shifts of Al, Si, P and S were on average 6 to 7% larger than all-electron PySCF's, by up to 0.6 eV, and some metals' were off by as large a share or more. A small shift whose initial- and final-state parts nearly cancel can be off by a larger one. A member with unlike atoms of an element gives the sort that its note names. Unless the quantity names an element, that atom can be of another element from one member to the next, as the one that binds comes first. Outside metals each face has its own zero, its vacuum level, so a change of binding energy between faces includes that of their potentials, and spectra wouldn't show it as it stands. Members can differ in their site and coverage, and their own records have the known errors."], "members": [{"member": "bare GaAs(110)", "note": "2p3/2 of surface Ga bonded to 3 As, and to Br of the species; its sort is unchecked against measurements", "r²SCAN": -0.25, "HSE06": -0.24, "PBEsol": -0.21}, {"member": "bare InP(110)", "note": "3d5/2 of surface In bonded to 3 P, and to Br of the species; its sort is unchecked against measurements", "r²SCAN": -0.31, "HSE06": -0.32, "PBEsol": -0.28}, {"member": "bare In₀.₅Ga₀.₅As(110)", "note": "3d5/2 of surface In bonded to 3 As, and to Br of the species; its sort is unchecked against measurements", "r²SCAN": -0.18, "HSE06": -0.17, "PBEsol": -0.16}, {"member": "bare zinc-blende ZnS(110)", "note": "2p3/2 of surface Zn bonded to 3 S, and to Br of the species; its sort is unchecked against measurements", "r²SCAN": -0.48, "HSE06": -0.5, "PBEsol": -0.43}], "agreement": {"margin": 0.1, "all methods": {"on_each_member's_sign": {"agree": 4, "disagree": 0}, "on_each_pair's_order": {"agree": 4, "disagree": 0, "too_close_to_tell": 2}}, "HSE06 against r²SCAN": {"on_each_member's_sign": {"agree": 4, "disagree": 0}, "on_each_pair's_order": {"agree": 4, "disagree": 0, "too_close_to_tell": 2}, "mean_difference": -0.0025, "mean_absolute_difference_as_percent_of_the_mean_size": 4.1, "mean_absolute_difference_in_changes_between_members_as_percent_of_their_mean_size": 11.5}, "PBEsol against r²SCAN": {"on_each_member's_sign": {"agree": 4, "disagree": 0}, "on_each_pair's_order": {"agree": 4, "disagree": 0, "too_close_to_tell": 2}, "mean_difference": 0.035, "mean_absolute_difference_as_percent_of_the_mean_size": 11.5, "mean_absolute_difference_in_changes_between_members_as_percent_of_their_mean_size": 10.4}}}]}